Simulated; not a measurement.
{"property": "hyperfine couplings of a paramagnetic defect, as ESR and ENDOR would see them", "host": "α-quartz SiO₂", "formula": "SiO2", "defect": "Hf on a site of Si next to Mg on a site of Si", "symbol": "Hf_Si–Mg_Si", "charge": -1, "spin_S": "1/2", "method": "Every coupling is calculated by DFT, and not measured, in the plane-wave PAW program VASP 6.6.1 (a patched build), with the tensors as in Szász, Hornos, Marsman and Gali (Phys. Rev. B 88, 075202). Each is under its method's name: the screened hybrid HSE06; DD-PBE0, an unscreened hybrid with a share of 1/ε∞ = 0.417 of exact exchange (with ε∞ from r²SCAN in our DFT code); the meta-GGA r²SCAN; or the GGA PBEsol. With less exact exchange a trapped carrier tends to spread further. The cell has 144 sites, on r²SCAN's lattice from our DFT code, with the Γ point alone, a cutoff of 405 eV and the PAW files Hf_sv, Mg_pv, O and Si_GW. The starting structure and the spin came from an earlier search over sites, shapes and spins, in r²SCAN and HSE06 in our DFT code. HSE06 relaxed it at that spin, aiming at forces under 0.05 eV/Å. Each method was then made self-consistent at that one structure and spin, from HSE06's orbitals. The contact term includes VASP's perturbative term for the core's polarisation at O, which VASP finds with a GGA's potential in every method. It leaves out the frozen core's polarisation at Hf, Mg and Si. No quadrupole coupling is given for Hf, as the field gradient there depends too much on the PAW file or on spin–orbit coupling. The calculation is scalar-relativistic, with no spin–orbit coupling, and so has no g shift and no orbital term. It has no vibrations either. Nuclear spins, moments and abundances are from EasySpin's table, after Stone (IAEA INDC(NDS)-0658 and 0650).", "lab_check": "For nuclei other than transition-metal guests' own, the method passed its check against 73 measured couplings of 45 centres: HSE06's median error in a coupling's size was 7%, with 65 within 30%. DD-PBE0's was 7%, r²SCAN's 10% and PBEsol's 19%. HSE06's median error in 16 measured quadrupole couplings' sizes was 8%, and 58 of 71 centres had the point group of their source's model. Signs weren't checked, and many of the measured values were read from abstracts or from others' tables. Another 8 measured centres have no finished calculation.", "known_error": "In tests in HSE06 on a few centres, the largest coupling of the atom with the most spin changed by up to 7% in a cell twice as large (5 centres, in SiC, AlN, Si₃N₄ and HfO₂), by up to 3% with a higher cutoff and finer grids (9 centres), and by under 1% when relaxed further (10). In the first two of those tests, weaker couplings changed by up to 11% and 6%. All of those were at the Γ point. For five more centres in smaller cells of InGaZnO₄, In₂O₃ and ZnO, three of them at a mean-value point, the higher cutoff and finer grids changed none by over 4%. In narrower gaps the spin reaches further, and the errors are larger: for Se⁺ in Si, in PBEsol, 512 sites on a mesh changed the nearest Si's coupling by about 20%, and a weaker one by over a factor of two. Each PAW file was tested on a few small radicals or free ions, against all-electron X2C in PySCF in the same functional, with the coupling's operator by our own code. Each isotope below has VASP's error in a for the worst test with s-like spin, and for the worst with pure p or d spin, whose a comes from polarisation alone, where there was such a test. Those errors are percentages of the all-electron HSE06 value, and a positive one lies on the side away from zero. With p or d spin, much of r²SCAN's and PBEsol's difference from HSE06 in a is this error in the core's treatment, so b and the atoms' spins compare the functionals more fairly. The field gradients weren't tested in that way. Quadrupole couplings of B, Zn, Ga, Ge and In may be somewhat off. Searching 61 defects again, with three times the random moves, found a lower state at 7 of their 183 stable charges (4%).", "definitions": "Couplings are for H = S·A·I, with the state's whole spin S, and include the sign of the isotope's magnetic moment. The isotropic part a is the contact term. The axial part b is half of the dipolar principal value of largest size, so an axial tensor has a + 2b along its axis and a − b across it. At g = 2, 28.0 MHz splits a line by 1 mT. Vzz is the electric field gradient's principal value of largest size, and η is |Vxx − Vyy|/|Vzz|. In the methods other than HSE06, b and Vzz are from the principal values whose axes lie nearest to HSE06's. An atom's spin is the net spin, in electrons, of all the space that is nearer to it than to any other atom, so a vacancy's is shared among its neighbours. The parts by angular momentum are those within its PAW sphere, which misses much of a diffuse orbital and can take in some of a neighbour's. Places are in Å from the defect's middle. They and the axes are in the Cartesian frame of the primitive cell below. A small v is a vacancy.", "notes": ["DD-PBE0 gathers the spin more tightly, and has a force of 0.6 eV/Å at this structure. In a host that screens so weakly HSE06 can still spread a hole too far."], "structure_in_HSE06": {"in_words": "One Mg lies 0.70 Å from a 4-fold site of Si, with 4 O at 1.83 to 2.03 Å. One Hf lies 0.60 Å from a 4-fold site of Si, with 5 O at 1.92 to 2.39 Å. Those two atoms are 3.14 Å apart.", "atoms_as_element_x_y_z_spin": ["Mg 1.32 -0.26 0.81 -0.01", "Hf -1.32 0.26 -0.81 0.00", "O 2.75 -0.64 -0.27 0.00", "O 0.84 1.12 2.00 0.18", "O -2.80 -0.13 0.35 0.01", "O -1.45 -0.98 -2.29 0.00", "O -0.33 -1.26 0.74 0.00", "O -2.08 1.74 -1.87 0.00", "O 0.43 1.13 -0.37 0.79"]}, "spin_on_all_atoms_by_element": {"HSE06": {"Hf": 0.0, "Mg": -0.01, "O": 1.01, "Si": 0.0}, "DD-PBE0": {"Hf": 0.0, "Mg": -0.01, "O": 1.01, "Si": 0.0}, "r²SCAN": {"Hf": 0.0, "Mg": -0.01, "O": 1.01, "Si": 0.0}, "PBEsol": {"Hf": 0.0, "Mg": -0.01, "O": 1.0, "Si": 0.01}}, "isotopes": {"¹⁷⁷Hf": {"I": "7/2", "γ/2π_MHz/T": 1.728, "Q_barn": 3.37, "natural_abundance_percent": 18.6, "tests_on_radicals": {"with pure d spin": "none", "with s-like spin": {"all_electron_a_in_HSE06_MHz": 511, "VASP's_error_percent": {"HSE06": 10, "r²SCAN": 10, "PBEsol": 12}}, "VASP's_error_in_b_in_HSE06_percent": -7}}, "²⁵Mg": {"I": "5/2", "γ/2π_MHz/T": -2.608, "Q_barn": 0.199, "natural_abundance_percent": 10.0, "tests_on_radicals": {"with s-like spin": {"all_electron_a_in_HSE06_MHz": -177, "VASP's_error_percent": {"HSE06": 0, "r²SCAN": -6, "PBEsol": 0}}, "VASP's_error_in_b_in_HSE06_percent": 1}}, "¹⁷O": {"I": "5/2", "γ/2π_MHz/T": -5.774, "Q_barn": -0.0256, "natural_abundance_percent": 0.038, "tests_on_radicals": {"with s-like spin": {"all_electron_a_in_HSE06_MHz": -275, "VASP's_error_percent": {"HSE06": 3, "r²SCAN": 15, "PBEsol": 6}}, "with pure p spin": {"all_electron_a_in_HSE06_MHz": -58.8, "VASP's_error_percent": {"HSE06": 5, "r²SCAN": 69, "PBEsol": 19}}, "VASP's_error_in_b_in_HSE06_percent": 2}}, "²⁹Si": {"I": "1/2", "γ/2π_MHz/T": -8.465, "natural_abundance_percent": 4.6832, "tests_on_radicals": {"with s-like spin": {"all_electron_a_in_HSE06_MHz": -416, "VASP's_error_percent": {"HSE06": 1, "r²SCAN": -5, "PBEsol": 2}}, "with pure p spin": {"all_electron_a_in_HSE06_MHz": -145, "VASP's_error_percent": {"HSE06": 3, "r²SCAN": -15, "PBEsol": 8}}, "VASP's_error_in_b_in_HSE06_percent": -1}}}, "about_the_shells": "No symmetry was imposed on the runs. The approximate point group has those of the crystal's operations that keep the nearby atoms within 0.07 Å (0.2 Å in a flexible network, if its bonds match), and the main spins and their couplings within 15%, in HSE06 or on a mesh if one was run. Spins and tensors are averaged over it, since the supercell and its k-point often have less symmetry than the defect. Where they split like nuclei by more than that, the group found is too low. A shell is the nuclei of one element that lie about as far from the defect's middle and whose principal values match within about 5% of the largest, by symmetry or by chance. Its values are their mean, and its place, neighbours and axis are those of one of them. Only the defect's own atoms, those with the most spin and the most strongly coupled are given, and none that lies nearly as close to the defect's image in the next cell. The values are for one frozen structure, whose spin can be gathered on fewer atoms than ESR finds. A real centre that hops or tunnels between like distortions shows their average, and one on another of the host's sites may differ.", "approximate_point_group": "C1", "shells": [{"nucleus": "¹⁷⁷Hf", "count": 1, "role": "the defect's own", "place_Å": "-1.32 0.26 -0.81", "from_the_nearest_atom_with_the_most_spin_Å": 2.01, "neighbours": "5 O at 1.92 to 2.39 Å", "spin_on_each_atom": {"HSE06": -0.003, "DD-PBE0": -0.003, "r²SCAN": -0.004, "PBEsol": -0.001}, "spin_in_its_sphere_in_HSE06": {"s": -0.001, "p": 0.002, "d": -0.011}, "isotropic_a_MHz": {"HSE06": -18.0, "DD-PBE0": -22.4, "r²SCAN": -16.7, "PBEsol": -14.0}, "axial_b_MHz": {"HSE06": 5.78, "DD-PBE0": 5.82, "r²SCAN": 5.64, "PBEsol": 5.83}, "principal_values_in_HSE06_MHz": [-24.4, -23.1, -6.42], "axis_of_b_in_HSE06": "-0.67 0.02 0.74"}, {"nucleus": "²⁵Mg", "count": 1, "role": "the defect's own", "place_Å": "1.32 -0.26 0.81", "from_the_nearest_atom_with_the_most_spin_Å": 2.03, "neighbours": "4 O at 1.83 to 2.03 Å", "spin_on_each_atom": {"HSE06": -0.006, "DD-PBE0": -0.006, "r²SCAN": -0.006, "PBEsol": -0.005}, "spin_in_its_sphere_in_HSE06": {"s": -0.002, "p": -0.002, "d": -0.001}, "isotropic_a_MHz": {"HSE06": 3.54, "DD-PBE0": 3.38, "r²SCAN": 3.4, "PBEsol": 3.34}, "axial_b_MHz": {"HSE06": -0.27, "DD-PBE0": -0.32, "r²SCAN": -0.22, "PBEsol": -0.21}, "principal_values_in_HSE06_MHz": [3.89, 3.73, 3.01], "axis_of_b_in_HSE06": "-0.48 0.67 -0.56", "quadrupole_coupling_eQVzz/h_MHz": {"HSE06": -22.1, "DD-PBE0": -22.5, "r²SCAN": -21.8, "PBEsol": -20.4}, "η_in_HSE06": 0.83}, {"nucleus": "¹⁷O", "count": 1, "role": "the one with the most spin in HSE06", "place_Å": "0.43 1.13 -0.37", "neighbours": "1 Hf at 2.01 Å and 1 Mg at 2.03 Å", "spin_on_each_atom": {"HSE06": 0.794, "DD-PBE0": 0.87, "r²SCAN": 0.739, "PBEsol": 0.653}, "spin_in_its_sphere_in_HSE06": {"s": 0.011, "p": 0.628}, "isotropic_a_MHz": {"HSE06": -43.1, "DD-PBE0": -52.5, "r²SCAN": -85.9, "PBEsol": -27.2}, "core's_part_of_a_in_HSE06_MHz": 98.9, "axial_b_MHz": {"HSE06": -116, "DD-PBE0": -126, "r²SCAN": -109, "PBEsol": -94.0}, "principal_values_in_HSE06_MHz": [-275, 73.7, 72.1], "axis_of_b_in_HSE06": "-0.15 0.19 0.97", "quadrupole_coupling_eQVzz/h_MHz": {"HSE06": -14.3, "DD-PBE0": -15.6, "r²SCAN": -13.3, "PBEsol": -11.4}, "η_in_HSE06": 0.05}, {"nucleus": "¹⁷O", "count": 1, "place_Å": "0.84 1.12 2.00", "from_the_nearest_atom_with_the_most_spin_Å": 2.41, "neighbours": "1 Si at 1.58 Å and 1 Mg at 1.88 Å", "spin_on_each_atom": {"HSE06": 0.178, "DD-PBE0": 0.114, "r²SCAN": 0.217, "PBEsol": 0.265}, "spin_in_its_sphere_in_HSE06": {"s": 0.006, "p": 0.156}, "isotropic_a_MHz": {"HSE06": -42.8, "DD-PBE0": -43.5, "r²SCAN": -52.5, "PBEsol": -32.9}, "core's_part_of_a_in_HSE06_MHz": 25.1, "axial_b_MHz": {"HSE06": -30.3, "DD-PBE0": -20.6, "r²SCAN": -36.0, "PBEsol": -41.4}, "principal_values_in_HSE06_MHz": [-103, -12.8, -12.2], "axis_of_b_in_HSE06": "0.28 -0.22 0.93", "quadrupole_coupling_eQVzz/h_MHz": {"HSE06": 2.46, "DD-PBE0": 1.8, "r²SCAN": 2.78, "PBEsol": 3.23}, "η_in_HSE06": 0.65}, {"nucleus": "²⁹Si", "count": 1, "place_Å": "1.79 2.32 2.42", "from_the_nearest_atom_with_the_most_spin_Å": 3.32, "neighbours": "4 O at 1.58 to 1.64 Å", "spin_on_each_atom": {"HSE06": 0.001, "DD-PBE0": 0.0, "r²SCAN": 0.002, "PBEsol": 0.004}, "spin_in_its_sphere_in_HSE06": {"s": -0.001, "p": -0.001, "d": 0.003}, "isotropic_a_MHz": {"HSE06": 8.82, "DD-PBE0": 6.41, "r²SCAN": 11.5, "PBEsol": 12.0}, "axial_b_MHz": {"HSE06": -0.79, "DD-PBE0": -0.53, "r²SCAN": -0.9, "PBEsol": -1.06}, "principal_values_in_HSE06_MHz": [10.1, 9.11, 7.25], "axis_of_b_in_HSE06": "0.54 0.83 -0.15"}, {"nucleus": "²⁹Si", "count": 1, "place_Å": "-4.33 0.10 0.68", "from_the_nearest_atom_with_the_most_spin_Å": 4.99, "neighbours": "4 O at 1.58 to 1.62 Å", "spin_on_each_atom": {"HSE06": 0.0, "DD-PBE0": 0.0, "r²SCAN": 0.0, "PBEsol": 0.001}, "isotropic_a_MHz": {"HSE06": -0.64, "DD-PBE0": -0.61, "r²SCAN": -0.62, "PBEsol": -0.61}, "axial_b_MHz": {"HSE06": -0.23, "DD-PBE0": -0.21, "r²SCAN": -0.25, "PBEsol": -0.26}, "principal_values_in_HSE06_MHz": [-1.1, -0.44, -0.37], "axis_of_b_in_HSE06": "0.99 -0.10 -0.01"}, {"nucleus": "²⁹Si", "count": 1, "place_Å": "-0.84 -1.95 2.10", "from_the_nearest_atom_with_the_most_spin_Å": 4.15, "neighbours": "4 O at 1.61 to 1.65 Å", "spin_on_each_atom": {"HSE06": 0.0, "DD-PBE0": 0.0, "r²SCAN": 0.0, "PBEsol": 0.0}, "isotropic_a_MHz": {"HSE06": 0.86, "DD-PBE0": 0.83, "r²SCAN": 1.05, "PBEsol": 1.07}, "axial_b_MHz": {"HSE06": -0.2, "DD-PBE0": -0.2, "r²SCAN": -0.19, "PBEsol": -0.19}, "principal_values_in_HSE06_MHz": [1.07, 1.06, 0.47], "axis_of_b_in_HSE06": "0.36 0.84 -0.41"}, {"nucleus": "²⁹Si", "count": 1, "place_Å": "1.81 2.17 -2.99", "from_the_nearest_atom_with_the_most_spin_Å": 3.14, "neighbours": "4 O at 1.61 to 1.62 Å", "spin_on_each_atom": {"HSE06": 0.0, "DD-PBE0": 0.0, "r²SCAN": 0.0, "PBEsol": 0.0}, "isotropic_a_MHz": {"HSE06": 0.31, "DD-PBE0": 0.29, "r²SCAN": 0.29, "PBEsol": 0.41}, "axial_b_MHz": {"HSE06": -0.43, "DD-PBE0": -0.46, "r²SCAN": -0.41, "PBEsol": -0.39}, "principal_values_in_HSE06_MHz": [0.75, 0.73, -0.54], "axis_of_b_in_HSE06": "-0.44 -0.36 0.82"}], "agreement_between_methods": {"about": "Each is against HSE06. The overlap is 1 − Σ|s − s′|/Σ(|s| + |s′|) over all atoms, and is 1 where their spins are the same. The counts and the mean are over the shells above that have a principal value of 5 MHz or more in HSE06, and the mean is of the changes' sizes, in the principal value whose axis lies nearest to that of HSE06's largest.", "DD-PBE0": {"overlap_of_the_atoms'_spins": 0.93, "shells_with_the_same_sign_of_a": "4 of 4", "same_strongest_shell": true, "mean_change_in_the_largest_principal_value_percent": 19}, "r²SCAN": {"overlap_of_the_atoms'_spins": 0.94, "shells_with_the_same_sign_of_a": "4 of 4", "same_strongest_shell": true, "mean_change_in_the_largest_principal_value_percent": 16}, "PBEsol": {"overlap_of_the_atoms'_spins": 0.86, "shells_with_the_same_sign_of_a": "4 of 4", "same_strongest_shell": true, "mean_change_in_the_largest_principal_value_percent": 22}}, "host_crystal": {"space_group": "P3_221", "primitive_cell_Å": ["4.9192 0.0000 0.0000", "-2.4596 4.2602 0.0000", "0.0000 0.0000 5.4160"], "supercell_matrix": [[-2, 1, 0], [-2, -3, 0], [2, 1, 2]], "nearest_image_Å": 13}, "run_times": ["a rough start in PBEsol or PBEsol+U, an HSE06 relaxation, and the couplings in HSE06 and then in the three other methods, in VASP (144 atoms): 6,421 s on 16 vCPUs (AMD EPYC)."]}